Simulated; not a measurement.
{"formula": "Sr2Cu6P5", "space_group": "I4/mmm", "property": "electric field gradients and quadrupole couplings", "method": {"name": "r²SCAN", "program": "dft", "known_error": "In our tests on 74 crystals, 83 quadrupole couplings of various elements lay typically 10% from the measured ones, and within 25% four times in five, though small ones can be far off."}, "caution": "Some of these results are doubtful; see the notes after them.", "structure": {"cell": {"a": 4.093, "c": 24.529}, "sites": [["Sr", "4e", 0, 0, 0.1488], ["Cu", "4d", 0, 0.5, 0.25], ["Cu", "8g", 0, 0.5, 0.0519], ["P", "2a", 0, 0, 0], ["P", "4e", 0, 0, 0.3016], ["P", "4e", 0, 0, 0.3964]], "relaxed_in": "r²SCAN", "starting_structure": "a measured one from the Crystallography Open Database"}, "values": {"sites": null}, "ground_state": {"method": "r²SCAN", "program": "dft", "energy_above_hull_meV_per_atom": 13, "magnetic_order": "none"}, "notes_on_the_results": {"notes": ["The gradients are for atoms at rest. Vzz is the tensor's principal value of largest size, in 10²¹ V/m², and η its asymmetry. C_Q is the size of eQVzz/h, for ⁶³Cu, which has spin 3/2 and Q = −220 mb (Stone, IAEA, INDC(NDS)-0833, 2021). A site's number counts its element's sites in the structure's order. None is given as a value, since a gradient at Cu didn't settle.", "The gradient at Cu1 didn't settle, since its Vzz of about −0.08 changes by 0.04 on a coarser mesh of k-points.", "At Cu2, Vzz = +0.95 at right angles to c and η = 0.47, so ⁶³Cu has C_Q = 5.03 MHz and its NQR line at 2.61 MHz. A coarser mesh of k-points changes it by 5%.", "By Löwdin's projections, Cu2's d orbitals hold 9.75 electrons, and dxy + dx²−y² − (dxz + dyz)/2 − dz² is −0.01, with z along the axis of Vzz. These counts move charge from anions to cations, so they compare only between sites with like neighbours, and to about 0.03 electron. A positive imbalance makes Vzz more positive, but uneven p orbitals, which aren't counted, often outweigh it.", "Vzz at other sites: Sr +0.10, P1 −0.49, P2 +8.98, P3 +10.0.", "At another element's site that isn't called unsure, a coarser mesh of k-points may change the gradient by up to a quarter, or by 0.04 × 10²¹ V/m² where it is small."]}, "run_times": {"this_property": ["r²SCAN single point with electric field gradients (13 atoms, 1,024 k-points): 10 s on 16 vCPUs (AMD EPYC).", "r²SCAN single point with electric field gradients (13 atoms, 576 k-points): 29 s on 4 vCPUs (AMD EPYC).", "r²SCAN single point (13 atoms, 576 k-points): 62 s on 4 vCPUs (Intel Xeon).", "Together these used 8.7 vCPU-minutes."]}}